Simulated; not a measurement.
{"formula": "InBr2", "space_group": "Pnna", "property": "relaxed structure and formation energy", "method": {"name": "r²SCAN+rVV10", "program": "dft", "known_error": "On compounds with a large volume per atom in our tests, it missed measured formation enthalpies by 0.06 eV per atom and volumes by 1.7% on average. Its competing phases and elements may have used any of our builds. Put on one zero, their energies agreed within 0.13 meV per atom in nine of ten, but about one magnetic run in fifty ended in another state."}, "notes": ["A learned potential took the relaxation's first steps, and DFT finished it. No distortion of lower symmetry was looked for, except any that an order of spins or orbitals brings, so the crystal may be unstable against one.", "The hull is built from a list of measured and predicted phases of these elements, in the same method. Most of those were relaxed by a learned potential and then loosely by DFT, which in a few left the potential's cell as it was.", "A label such as In1 counts that element's sites, in the structure's order.", "The formation energy is relative to fcc In and solid Br₂.", "The gap of a halide in r²SCAN+rVV10 is typically 25 to 35% too narrow, by our tests."], "structure": {"cell": {"a": 7.909, "b": 10.144, "c": 10.335}, "sites": [["In", "4c", 0.25, 0, 0.1809], ["In", "4d", 0.6742, 0.25, 0.25], ["Br", "8e", 0.0031, 0.5498, 0.8218], ["Br", "8e", 0.1528, 0.6919, 0.4556]], "relaxed_in": "r²SCAN+rVV10", "before_relaxation": {"source": "a calculated one from the Materials Project", "space_group": "Pnna", "cell": {"a": 7.997, "b": 10.394, "c": 10.512}, "sites": [["In", "4c", 0.25, 0, 0.1815], ["In", "4d", 0.6737, 0.25, 0.25], ["Br", "8e", 0.0027, 0.5464, 0.8193], ["Br", "8e", 0.1566, 0.6891, 0.4524]]}}, "values": {"formation_energy_eV_per_atom": -0.891, "energy_above_hull_meV_per_atom": 29, "cohesive_energy_eV_per_atom": 2.76, "band_gap_eV": 2.26, "gap_is_direct": true, "least_direct_gap_eV": 2.26, "density_g_per_cm3": 4.4, "volume_Å3_per_atom": 34.55, "magnetic_order": "none", "dimensions_of_bonding": 3, "is_polar": false, "nearest_neighbours_Å": {"In–Br": 2.52}, "neighbours": {"In1": "4 Br (2 at 2.52 and 2 at 2.53 Å) [InBr₄ tetrahedron, angles 104 to 114°]", "In2": "8 Br at 3.34 to 3.41 Å [InBr₈ triangular dodecahedron]", "Br1": "3 In (1 at 2.53, 1 at 3.34 and 1 at 3.41 Å)", "Br2": "3 In (1 at 2.52, 1 at 3.39 and 1 at 3.40 Å)"}, "lowest_mixture_of_other_formulas": [{"formula": "InBr3", "space_group": "C2/m", "share_of_atoms": 0.556, "formation_energy_eV_per_atom": -1.007, "structure_is_from": "the Materials Project"}, {"formula": "In7Br9", "space_group": "Pa-3", "share_of_atoms": 0.444, "formation_energy_eV_per_atom": -0.812, "structure_is_from": "the Materials Project"}], "energy_above_that_mixture_meV_per_atom": 29}, "measured": ["Measured: density 4.22 g/cm³.", "Measured: density 4.22 g/cm³ (orthorhombic, 298 K)."], "notes_on_the_results": {"notes": ["Through its 4 Br, In1 shares edges with 2 In, and corners with 4 In (In–Br–In 121 to 127°). Through its 8 Br, In2 shares edges with 4 In, and corners with 8 In.", "Another structure of this formula, one built by analogy with a form of GaBr₂, in space group R3c, lies 4 meV per atom above the crystal, which counts as a tie, and has nearly the same volume.", "The relaxed crystal is itself among the listed phases, one from the Materials Project, and the Materials Project or the COD lists a sample in its space group.", "No moments survive from a start with parallel spins.", "The band gap is direct, at Γ."]}, "run_times": {"relaxation_and_ground_state": ["r²SCAN+rVV10 single point (24 atoms, 3×3×3 k-mesh, spin-polarised): 12 s on 16 vCPUs (AMD EPYC).", "r²SCAN+rVV10 relaxation, 2 runs (24 atoms): 16 s (3×3×3 k-mesh, 6 steps) and 25 s (54 k-points, 2 steps) on 16 vCPUs (AMD EPYC).", "r²SCAN+rVV10 single point with band energies, 2 runs (24 atoms, 3×3×3 k-mesh): 8 s (bands at 4 k-points) and 21 s (bands at 47 k-points) on 16 vCPUs (AMD EPYC).", "Together these used 22 vCPU-minutes."]}}